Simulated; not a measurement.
{"formula": "Zr2MnZn3", "space_group": "R-3m", "property": "plasma frequency and Fermi velocity", "method": {"name": "r²SCAN", "program": "The DFT code and BoltzTraP2 26.3.1", "known_error": "In our tests on 28 metals, its plasma frequencies missed the measured ones by 13% in the median and were mostly too high, most of all in the magnets Fe and FeSn, at 1.7 and 2.6 times the measured."}, "notes": ["BoltzTraP2 interpolated the bands from 826 irreducible k-points. The sums over the Fermi surface are at 300 K, without spin–orbit coupling. The plasma frequency is Drude's, unscreened. All electrons are taken to have one mean free path λ, which isn't calculated. Correlations that make electrons heavier are left out.", "These are the figures of the magnetic order that is given, and can change much with that order.", "The remaining notes are on the crystal's structure and ground state.", "r²SCAN can give a metal moments that are too large, or that the real one lacks, and can choose the wrong order."], "structure": {"cell": {"a": 5.199, "c": 12.846}, "sites": [["Zr", "6c", 0, 0, 0.3723], ["Mn", "3a", 0, 0, 0], ["Zn", "9d", 0.5, 0, 0.5]], "relaxed_in": "r²SCAN", "starting_structure": "a calculated one from the Alexandria database"}, "values": {"plasma_frequency_eV": 2.15, "rms_fermi_velocity_1e5_m_per_s": 1.86, "resistivity_times_mean_free_path_1e-16_ohm_m2": 22.2, "lowest_plasma_frequency_eV": 1.91, "highest_plasma_frequency_eV": 2.25, "resistivity_times_mean_free_path_along_best_axis_1e-16_ohm_m2": 19.3, "resistivity_times_mean_free_path_along_worst_axis_1e-16_ohm_m2": 32.0}, "ground_state": {"method": "r²SCAN", "program": "dft", "energy_above_hull_meV_per_atom": 0, "magnetic_order": "antiferromagnetic"}, "notes_on_the_results": {"notes": ["The plasma frequency is 2.25 eV in the ab plane and 1.91 along c, with a root mean square of 2.15. On their own k-mesh, these sums have 0.85 states per eV and atom at the Fermi level.", "The resistivity times λ is 19.3 × 10⁻¹⁶ Ω m² in the ab plane and 32.0 along c, with a harmonic mean of 22.2."]}, "run_times": {"this_property": ["r²SCAN single point with band energies, 7 runs (12 atoms, 500 k-points, spin-polarised): from 13 s (bands at 48 k-points) to 68 s (bands at 826 k-points) on 16 vCPUs (AMD EPYC), summing to 4.2 min.", "BoltzTraP2, band interpolation and Boltzmann transport, 4 runs (12 atoms, 14 bands): from 4 s (48 irreducible k-points) to 9 s (826 irreducible k-points) on 4 vCPUs (AMD EPYC), summing to 23 s.", "Together these used 69 vCPU-minutes."]}}